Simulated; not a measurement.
{"formula": "SrGa12O19", "space_group": "P6_3/mmc", "property": "refractive index and optical absorption", "method": {"name": "r²SCAN by independent particles, moved to HSE06's gap, without excitons, local fields, phonons or spin–orbit coupling", "program": "dft", "known_error": "In our tests on 54 crystals with direct gaps over 1.2 eV, it missed the refractive index measured below the gap by 3% on average, while Abbe numbers were about a quarter too high, and absorption near the edge was often only half the measured."}, "notes": ["The onsets share the error of HSE06's gap. In our tests on 31 oxides and halides of Zn, Cd, Ga, In, Ge, Sn or Sb, HSE06's gap was nearly always narrower than the measured one, by 0.55 eV on average.", "The remaining notes are on the crystal's structure and ground state.", "The gap in r²SCAN is typically 20 to 30% too narrow, by our tests."], "values": {"refractive_index_at_long_wavelengths": 1.89, "electronic_permittivity": 3.57, "refractive_index_at_589_nm": 1.92, "refractive_index_at_589_nm_by_polarisation": {"across c": 1.92, "along c": 1.91}, "birefringence_at_long_wavelengths": 0.013, "birefringence_at_589_nm": 0.011, "abbe_number": 44, "onset_of_direct_absorption_at_1_per_μm_eV": 4.52, "onset_above_band_gap_eV": 0.53, "onset_of_direct_absorption_at_10_per_μm_eV": 5.55, "direct_absorption_at_589_nm_per_μm": 0, "efficiency_of_an_ideal_solar_cell_0.5_μm_thick_by_direct_absorption_percent": 0.0}, "structure": {"cell": {"a": 5.799, "c": 22.78}, "sites": [["Sr", "2c", "1/3", "2/3", 0.25], ["Ga", "2a", 0, 0, 0], ["Ga", "2b", 0, 0, 0.25], ["Ga", "4f", "1/3", "2/3", 0.5273], ["Ga", "4f", "1/3", "2/3", 0.69], ["Ga", "12k", 0.1681, 0.3362, 0.1095], ["O", "4e", 0, 0, 0.1501], ["O", "4f", "1/3", "2/3", 0.0553], ["O", "6h", 0.8177, 0.6354, 0.25], ["O", "12k", 0.1554, 0.3108, 0.5526], ["O", "12k", 0.4955, 0.991, 0.1502]], "relaxed_in": "r²SCAN", "starting_structure": "a calculated one from the Materials Cloud three-dimensional crystals database, as copied in the data set Massive Atomic Diversity"}, "ground_state": {"method": "r²SCAN", "program": "dft", "energy_above_hull_meV_per_atom": 0, "magnetic_order": "none"}, "notes_on_the_results": {"notes": ["Every transition is moved up by 1.09 eV, which makes the least direct gap 3.99 eV, as in HSE06. That is also its band gap.", "The transition across r²SCAN's least direct gap, at Γ, is forbidden or nearly so: its Kane energy 2|p|²/m is under 0.01 eV. The first transition at that point whose mean Kane energy is 1 eV or more lies 0.53 eV higher.", "Direct absorption that is under 1 per μm, but can still matter in a thick piece, begins at the least direct gap of 3.99 eV.", "The polarisations' onsets lie close together: their spread, from where one reaches 1 per μm to where all do, is 0.02 eV.", "Up to 11 eV, the mean ε₂, smoothed, has a peak of 4.1 at 10.2 eV."]}, "run_times": {"this_property": ["HSE06 single point with band energies (64 atoms, 16 k-points, bands at 1 k-point): 3.3 min on 32 vCPUs (Intel Xeon).", "r²SCAN single point with independent-particle optics, 2 runs (64 atoms, 50 k-points): 45 s (1 k-point for the optics, 101 empty bands) and 30 min (168 empty bands) on 16 vCPUs (Intel Xeon).", "Together these used 9.9 vCPU-hours."]}}